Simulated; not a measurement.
{"material": "amorphous SiO₂", "defect": "S in place of Si", "method": "These results are calculated by density functional theory, in the hybrid HSE06 unless a key names another functional. The film is modelled by 6 periodic cells, with no surface, which were chosen from 12 for a low energy, a wide gap and few dangling bonds. First the learned potential PET-MAD-S 1.6 quenched them from the melt at about 80 K/ps, with springs to keep hot anions from pairing. r²SCAN then aged each by keeping whichever of over 100 local disturbances lowered it, and r²SCAN+rVV10 relaxed it to zero stress. Plain r²SCAN then relaxed its atoms once more. Each site is a random Si atom of a cell. The film only relaxes about the defect, and isn't melted or annealed with it, so an impurity that was there during growth may be bonded otherwise. Our plane-wave PAW DFT code relaxed each charge at fixed volume and spin, first in r²SCAN (500 eV) from distorted starts and from the neighbouring charges' structures, and then in HSE06 (450 eV) from the best of those, at the k-point (¼, ¼, ¼), with Γ too for the band edges. Spin–orbit coupling and zero-point motion are left out. Charged cells have Kumagai and Oba's correction, and vertical levels that of Gake et al., both in our own code, with the film's dielectric constants from perturbation theory in r²SCAN, at Γ in one to three of its cells.", "known_error": "In our tests, mostly on vacancies, H and main-group guests in oxides and nitrides, a site's thermodynamic level in HSE06 moved by 0.05 eV in VASP at the same structures (root mean square), by 0.2 in a cell four times as large, and by 0.2 with 60% more starts, which moved a mean of six sites by 0.1. Most hardly moved, and a few by 1 eV or more. Those starts moved HSE06's vertical levels by 0.4 eV, and formation energies in both HSE06 and r²SCAN by 0.2, apart from two sites in Si₃N₄. Where we compared them, HSE06's gaps of such cells lay from about 1.5 eV under measured ones (SiO₂ and AlN) to about 1 over (Nb₂O₅), so whether a level near an edge is in a real film's gap isn't settled.", "check_against_measurements": "In HSE06, eleven vertical levels in amorphous oxides were 0.9 eV from measured absorption, photoemission and detrapping energies (root mean square), which misses our bar of 0.6, though an absorption also has the attraction that these leave out. The error in a change was 1.2 eV, against 2.1 for predicting none. HSE06's thermodynamic levels in two silicate glasses failed against redox potentials in melts: under 80% of pairs were in order, and changes were worse than predicting none. A melt compensates each charge and these cells don't, and the errors follow the defect's charge, by about 1 eV for each unit.", "warnings": ["Some of these results are doubtful; see the notes after them."], "definitions": "A level is the Fermi level at which two relaxed charges are equal in energy, whatever barrier lies between them. A vertical level keeps the atoms of its first charge, and has no attraction between electron and hole. Each method's edges are its own highest filled and lowest empty levels of the same cell with nothing added. They can be tail states, and they and the film's own traps can lie on the miscoordinated atoms that a fast quench leaves. U is the level at which a charge gains an electron less that at which it loses one. It is given only at sites where every carrier is on or beside the defect, and the spin on the S changes in both steps with no bond between anions made or broken, so its mean needn't be the difference of the mean levels. A carrier counts as spread if under about half of it lies in a sphere of 15 atoms' volume. So small a cell can't hold a shallow, hydrogen-like state. A state with no unpaired electron is spin-restricted. Each method has its own state of each charge, which is the lowest that it found, except that one with a spread carrier has to be 0.7 eV lower to count, and one with a carrier trapped elsewhere 0.5 eV. Charges that weren't tried can be lower, as the film itself can trap further carriers. A bond is any contact within 0.45 Å of the covalent radii's sum that no third atom bridges at over 80°. Formation energies have the Fermi level at the method's own valence edge, and exchange atoms with orthorhombic S₈ and Si. They leave out what the glass itself gained, where undoing the defect shows a gain. If the S held all the change, its formal valence would be the charge plus 4.", "charges_tried": ["+2", "+1", "0", "−1"], "sites": 6, "levels": [{"charges": "+2/+1", "above_valence_edge_in_hse06_ev": {"mean": 2.97, "standard_deviation": 0.55, "sites": 6}, "below_conduction_edge_in_hse06_ev": {"mean": 4.52, "standard_deviation": 0.55, "sites": 6}, "above_valence_edge_by_site_in_hse06_ev": [2.71, 2.87, 2.73, 2.81, 2.62, 4.08], "above_valence_edge_in_r2scan_ev": {"mean": 1.94, "standard_deviation": 0.54, "sites": 6}, "notes_on_hse06": ["At 2 of the 6 sites the spin changes on the atoms beside the S, and hardly on the S itself."]}, {"charges": "+1/0", "above_valence_edge_in_hse06_ev": {"mean": 2.14, "standard_deviation": 0.27, "sites": 6}, "below_conduction_edge_in_hse06_ev": {"mean": 5.35, "standard_deviation": 0.23, "sites": 6}, "above_valence_edge_by_site_in_hse06_ev": [2.56, 2.21, 2.12, 1.92, 1.8, 2.22], "above_valence_edge_in_r2scan_ev": {"mean": 1.28, "standard_deviation": 0.23, "sites": 6}, "notes_on_hse06": ["At 2 of the 6 sites the spin changes on the atoms beside the S, and hardly on the S itself."]}, {"charges": "0/−1", "above_valence_edge_in_hse06_ev": {"mean": 5.65, "standard_deviation": 0.19, "sites": 6}, "below_conduction_edge_in_hse06_ev": {"mean": 1.85, "standard_deviation": 0.19, "sites": 6}, "above_valence_edge_by_site_in_hse06_ev": [5.83, 5.36, 5.64, 5.6, 5.56, 5.89], "above_valence_edge_in_r2scan_ev": {"mean": 4.62, "standard_deviation": 0.19, "sites": 6}}, {"charges": "+2/0", "above_valence_edge_in_hse06_ev": {"mean": 2.56, "standard_deviation": 0.33, "sites": 6}, "below_conduction_edge_in_hse06_ev": {"mean": 4.94, "standard_deviation": 0.32, "sites": 6}, "above_valence_edge_by_site_in_hse06_ev": [2.64, 2.54, 2.42, 2.36, 2.21, 3.15], "above_valence_edge_in_r2scan_ev": {"mean": 1.61, "standard_deviation": 0.32, "sites": 6}}], "vertical_levels": [{"from_charge": "+2", "to_charge": "+1", "above_valence_edge_in_hse06_ev": {"mean": 6.07, "sites": 1}, "below_conduction_edge_in_hse06_ev": {"mean": 1.41, "sites": 1}, "above_valence_edge_by_site_in_hse06_ev": [null, null, 6.07, null, null, null], "notes_on_hse06": ["At 5 of the 6 sites there is no value, as a carrier lay away from the defect, the orbital nearest the gap wasn't the defect's, the changed state wasn't found on it, or a calculation failed. The mean leaves such sites out."]}, {"from_charge": "+1", "to_charge": "+2", "above_valence_edge_in_hse06_ev": {"mean": -0.95, "standard_deviation": 0.25, "sites": 4}, "below_conduction_edge_in_hse06_ev": {"mean": 8.43, "standard_deviation": 0.23, "sites": 4}, "above_valence_edge_by_site_in_hse06_ev": [null, -0.81, null, -1.08, -1.23, -0.68], "notes_on_hse06": ["At 2 of the 6 sites there is no value, as a carrier lay away from the defect, the orbital nearest the gap wasn't the defect's, the changed state wasn't found on it, or a calculation failed. The mean leaves such sites out.", "At 4 of the 6 sites it lies within the valence band."]}, {"from_charge": "+1", "to_charge": "0", "above_valence_edge_in_hse06_ev": {"mean": 4.16, "standard_deviation": 0.41, "sites": 6}, "below_conduction_edge_in_hse06_ev": {"mean": 3.33, "standard_deviation": 0.41, "sites": 6}, "above_valence_edge_by_site_in_hse06_ev": [4.02, 4.56, 3.67, 4.09, 3.87, 4.74]}, {"from_charge": "0", "to_charge": "+1", "above_valence_edge_in_hse06_ev": {"mean": 0.49, "standard_deviation": 0.19, "sites": 4}, "below_conduction_edge_in_hse06_ev": {"mean": 7.0, "standard_deviation": 0.17, "sites": 4}, "above_valence_edge_by_site_in_hse06_ev": [0.62, null, 0.69, null, 0.31, 0.35], "notes_on_hse06": ["At 2 of the 6 sites there is no value, as a carrier lay away from the defect, the orbital nearest the gap wasn't the defect's, the changed state wasn't found on it, or a calculation failed. The mean leaves such sites out."]}, {"from_charge": "0", "to_charge": "−1", "above_valence_edge_in_hse06_ev": {"mean": 8.2, "sites": 1}, "below_conduction_edge_in_hse06_ev": {"mean": -0.69, "sites": 1}, "above_valence_edge_by_site_in_hse06_ev": [null, 8.2, null, null, null, null], "notes_on_hse06": ["At 5 of the 6 sites there is no value, as a carrier lay away from the defect, the orbital nearest the gap wasn't the defect's, the changed state wasn't found on it, or a calculation failed. The mean leaves such sites out.", "At 1 of the 6 sites it lies within the conduction band."]}, {"from_charge": "−1", "to_charge": "0", "above_valence_edge_in_hse06_ev": {"mean": 2.54, "standard_deviation": 0.31, "sites": 6}, "below_conduction_edge_in_hse06_ev": {"mean": 4.95, "standard_deviation": 0.31, "sites": 6}, "above_valence_edge_by_site_in_hse06_ev": [2.72, 1.98, 2.53, 2.6, 2.55, 2.89]}], "u_by_charge_in_hse06_ev": {"+1": {"mean": -1.06, "standard_deviation": 0.54, "sites": 4}, "0": {"mean": 3.56, "standard_deviation": 0.28, "sites": 4}}, "states_in_hse06": [{"charge": "+2", "sites_where_it_is_the_lowest_of_the_charges_tried_somewhere_in_the_gap": 6, "sites_by_unpaired_electrons": {"0": 6}, "bonds_of_the_added_S": {"O": {"mean_number": 4.0, "mean_length_angstrom": 1.47}}, "formation_energy_in_r2scan_ev": {"mean": 5.07, "standard_deviation": 0.48, "sites": 6}}, {"charge": "+1", "sites_by_where_its_carriers_lie": {"on or beside the defect": 6}, "sites_where_it_is_the_lowest_of_the_charges_tried_somewhere_in_the_gap": 0, "sites_by_unpaired_electrons": {"1": 6}, "sites_by_element_with_most_spin": {"O": 3, "S": 3}, "spin_on_the_added_S_where_the_state_has_unpaired_electrons": {"mean": 0.25, "standard_deviation": 0.19, "sites": 6}, "bonds_of_the_added_S": {"O": {"mean_number": 3.7, "mean_length_angstrom": 1.59}}, "formation_energy_in_r2scan_ev": {"mean": 7.01, "standard_deviation": 0.29, "sites": 6}}, {"charge": "0", "sites_by_where_its_carriers_lie": {"on or beside the defect": 6}, "sites_where_it_is_the_lowest_of_the_charges_tried_somewhere_in_the_gap": 6, "sites_by_unpaired_electrons": {"0": 6}, "bonds_of_the_added_S": {"O": {"mean_number": 3.5, "mean_length_angstrom": 1.64}}, "formation_energy_in_r2scan_ev": {"mean": 8.29, "standard_deviation": 0.47, "sites": 6}}, {"charge": "−1", "sites_by_where_its_carriers_lie": {"on or beside the defect": 6}, "sites_where_it_is_the_lowest_of_the_charges_tried_somewhere_in_the_gap": 6, "sites_by_unpaired_electrons": {"1": 6}, "sites_by_element_with_most_spin": {"S": 6}, "spin_on_the_added_S_where_the_state_has_unpaired_electrons": {"mean": 0.59, "standard_deviation": 0.04, "sites": 6}, "bonds_of_the_added_S": {"O": {"mean_number": 2.8, "mean_length_angstrom": 1.7}}, "formation_energy_in_r2scan_ev": {"mean": 12.91, "standard_deviation": 0.54, "sites": 6}}], "film": {"cells": 6, "atoms_in_a_cell": {"O": 72, "Si": 36}, "atoms_of_all_its_cells_by_number_of_bonds_in_r2scan": {"O": {"2": 432}, "Si": {"4": 216}}, "density_in_r2scan_rvv10_g_per_cm3": 2.26, "static_dielectric_constant_in_r2scan": 3.8, "electronic_dielectric_constant_in_r2scan": 2.14, "gap_in_hse06_ev": 7.49, "gap_in_r2scan_ev": 6.37, "cells_found_to_trap_one_hole_stably_with_nothing_added_in_hse06": "2 of 6", "cells_found_to_trap_one_electron_stably_with_nothing_added_in_hse06": "1 of 6"}, "notes_on_the_results": {"warnings": ["HSE06 often shares a hole between two O in silica, as at five of our six sites of Al there, where spin resonance finds it on one."]}, "run_times": ["a batch of r²SCAN relaxations in our DFT code, 119 runs (108 atoms): 15 to 1,107 s each on 16 vCPUs (AMD EPYC, Intel Xeon).", "a batch of r²SCAN single points in our DFT code, 6 runs (108 atoms): 9 to 12 s each on 16 vCPUs (AMD EPYC).", "a batch of HSE06 relaxations in our DFT code, 38 runs (108 atoms): 66 to 554 s each on 16 vCPUs (AMD EPYC, Intel Xeon).", "a batch of HSE06 single points in our DFT code, 12 runs (108 atoms): 28 to 1,472 s each on 16 vCPUs (AMD EPYC)."]}